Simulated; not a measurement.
{"formula": "Mg2NiPd", "space_group": "P4/mmm", "property": "orbital make-up of the electronic states", "method": {"name": "r²SCAN, with Löwdin's projections of the states", "program": "our DFT code", "known_error": "In our tests on 61 crystals, our DFT code and VASP agreed within 0.05 eV on a centre and 1 point on a share nine times in ten, but another choice of orbitals often changes a share by 10 to 60% of itself, and typically moves a centre by 0.1 eV, or by 0.3 for an early metal's d and 0.7 for a metal's p."}, "notes": ["Our DFT code projects the states on free atoms' orbitals, made orthogonal by Löwdin's method, and our own script averages over energy, so counts and shares are approximate.", "A shell's centre is the mean energy of the middle 80% of its filled states, over all its element's atoms, and its marks are the means around their 10% and 90% points. Its count includes its share of the bonds, so a formally empty shell has one too.", "Energies are from the Fermi level, and states are counted down to −12 eV. A shell may have gaps between its marks, so its centre is a mean and needn't be a level. Weight in a distant band can pull a mark far out, and the centre too.", "Densities of states are of both spins, and are converged to about 5%, except beside narrow peaks and in dips. Those at the Fermi level are averaged over about 0.1 eV, so beside a steep edge they take in its tail."], "caution": "Some of these results are doubtful; see the notes after them.", "values": {"filled_shells": {"Ni 3d": {"electrons_per_atom": 9.1, "centre_eV": -1.5, "lower_mark_eV": -2.5, "upper_mark_eV": -1.0}, "Pd 4d": {"electrons_per_atom": 9.6, "centre_eV": -3.55, "lower_mark_eV": -4.5, "upper_mark_eV": -2.2}}, "states_at_the_fermi_level_per_eV_per_atom": 0.29, "mean_states_per_eV_per_atom_in_ranges_from_the_fermi_level": {"−1.5 to 0 eV": 1.11, "−0.3 to 0 eV": 0.27, "0 to 0.3 eV": 0.42, "0 to 1.5 eV": 0.35}, "shares_at_the_fermi_level_percent": {"Ni 3d": 30, "Pd 4d": 8, "the rest": 62}, "states_at_the_fermi_level_per_eV_per_atom_of_its_element": {"Ni 3d": 0.35, "Pd 4d": 0.095}}, "structure": {"cell": {"a": 4.222, "c": 3.308}, "sites": [["Mg", "2e", 0, 0.5, 0.5], ["Ni", "1a", 0, 0, 0], ["Pd", "1c", 0.5, 0.5, 0]], "relaxed_in": "r²SCAN", "starting_structure": "a calculated one from the Alexandria database"}, "ground_state": {"method": "r²SCAN", "program": "our DFT code", "energy_above_hull_meV_per_atom": 52, "magnetic_order": "none"}, "notes_on_the_results": {"notes": ["Within 1.5 eV of the Fermi level the density of states, per eV and atom and averaged over about 0.1 eV, is highest (3.94) at −1.35 eV. It stays above half of that from −1.78 to −1.18 eV, which reaches beyond those 1.5 eV. Within 1.5 eV of the Fermi level it is lowest (0.27) at −0.10 eV.", "The rest of the states lies in shells that aren't named, such as most elements' outer s, or in no orbital, as between the atoms. At the Fermi level it is so large that the named shells are a poor description. Most metals' empty p shells aren't projected on, so their neighbours' counts and shares take in part of that weight."]}, "run_times": {"this_property": ["Our DFT code, r²SCAN single point with density of states (4 atoms, 891 k-points, 5,120-point k-mesh for the density of states): 19 s on 4 vCPUs (AMD EPYC)."]}}